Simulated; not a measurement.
{"formula": "BaSr2Fe2N4", "space_group": "Immm", "property": "band gap and magnetic moments under pressure", "method": {"name": "r²SCAN, from cells of slightly less and more volume with the shape and atoms relaxed, at 0 K", "program": "dft", "known_error": "In our tests of r²SCAN on nine mostly stiff crystals without moments, the gap's dE/d ln V was on average 1.0 eV from the measured one and its dE/dP 7 meV per GPa, though a soft crystal's error per GPa can be many times that, and those tests say nothing of a magnet's slopes."}, "notes": ["The remaining notes are on the crystal's structure and ground state.", "r²SCAN can choose the wrong magnetic order, or give one to a crystal that really has none."], "caution": "Some of these results are doubtful; see the notes after them.", "structure": {"cell": {"a": 5.189, "b": 5.687, "c": 11.424}, "sites": [["Ba", "2a", 0, 0, 0], ["Sr", "4j", 0.5, 0, 0.2174], ["Fe", "4i", 0, 0, 0.3971], ["N", "4h", 0, 0.238, 0.5], ["N", "4i", 0, 0, 0.2454]], "relaxed_in": "r²SCAN", "starting_structure": "a calculated one, made by putting other elements into a structure from the Materials Project or the Crystallography Open Database and relaxing it with the learned potential PET-OMat"}, "values": {"gap_slope_with_pressure_meV_per_GPa": -26.8, "gap_slope_with_log_volume_eV": 1.94, "least_direct_gap_slope_with_log_volume_eV": 1.99, "log_moment_slope_with_log_volume": 0.51, "hydrostatic_bulk_modulus_GPa": 72.2}, "ground_state": {"method": "r²SCAN", "program": "dft", "energy_above_hull_meV_per_atom": 31, "band_gap_eV": 0.41, "magnetic_order": "antiferromagnetic"}, "notes_on_the_results": {"notes": ["With 2% less and more volume (steps of 0.02 in ln V), and the shape and atoms relaxed, in the same magnetic order, the pressure changes by +1.51 and −1.38 GPa, which is a bulk modulus of 72.2 GPa. Each 1% of volume changes a by 0.39%, b by 0.38% and c by 0.22%.", "The r²SCAN gap changes by −40 meV when squeezed and by +38 meV when stretched, so dE/d ln V is 1.94 eV and dE/dP is −26.8 meV per GPa.", "The least direct gap changes by −41 meV when squeezed and by +39 meV when stretched, so its dE/d ln V is 1.99 eV and its dE/dP is −27.5 meV per GPa.", "The integral of the spin density's size, which is 0.55 μB per atom, changes by −1.04% when squeezed and by +1.01% when stretched, so d ln m/d ln V is 0.51.", "In this method a strain lowers the structure's energy, so it is mechanically unstable, and these results are for it with its symmetry kept.", "The remaining notes are on the crystal's structure and ground state.", "Without a U, the gap in r²SCAN of a compound with moments on an open d shell can be several times too narrow."]}, "run_times": {"this_property": ["r²SCAN relaxation in a fixed cell, 7 runs (18 atoms, 128 k-points, spin-polarised): from 25 s (2 steps) to 65 s (5 steps) on 16 vCPUs (AMD EPYC), summing to 4.4 min.", "r²SCAN single point with band energies, 3 runs (18 atoms, 128 k-points, bands at 44 k-points, spin-polarised): 21 to 28 s each on 16 vCPUs (AMD EPYC), summing to 72 s.", "Together these used 90 vCPU-minutes."]}}